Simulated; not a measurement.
{"formula": "Cu6Zn8Si", "space_group": "R-3", "property": "orbital make-up of the electronic states", "method": {"name": "r²SCAN, with Löwdin's projections of the states", "program": "our DFT code", "known_error": "In our tests on 61 crystals, our DFT code and VASP agreed within 0.05 eV on a centre and 1 point on a share nine times in ten, but another choice of orbitals often changes a share by 10 to 60% of itself, and typically moves a centre by 0.1 eV, or by 0.3 for an early metal's d and 0.7 for a metal's p."}, "notes": ["Our DFT code projects the states on free atoms' orbitals, made orthogonal by Löwdin's method, and our own script averages over energy, so counts and shares are approximate.", "A shell's centre is the mean energy of the middle 80% of its filled states, over all its element's atoms, and its marks are the means around their 10% and 90% points. Its count includes its share of the bonds, so a formally empty shell has one too.", "In our tests against measurement (in arXiv:1505.05245 and arXiv:2007.11150), r²SCAN put the d states of Zn and Cd 1.6 to 3.2 eV too high.", "Energies are from the Fermi level, and states are counted down to −12 eV, or −17 for Zn 3d and Si 3p. A shell may have gaps between its marks, so its centre is a mean and needn't be a level. Weight in a distant band can pull a mark far out, and the centre too.", "Densities of states are of both spins, and are converged to about 5%, except beside narrow peaks and in dips. Those at the Fermi level are averaged over about 0.1 eV, so beside a steep edge they take in its tail."], "caution": "Some of these results are doubtful; see the notes after them.", "structure": {"cell": {"a": 6.968, "c": 14.961}, "sites": [["Cu", "18f", 0.0012, 0.3265, 0.0453], ["Zn", "6c", 0, 0, 0.3309], ["Zn", "18f", 0.0019, 0.3426, 0.8775], ["Si", "3a", 0, 0, 0]], "relaxed_in": "r²SCAN", "starting_structure": "a calculated one from the Alexandria database"}, "values": {"filled_shells": {"Cu 3d": {"electrons_per_atom": 9.8, "centre_eV": -3.6, "lower_mark_eV": -4.9, "upper_mark_eV": -2.7}, "Zn 3d": {"electrons_per_atom": 10.0, "centre_eV": -7.41, "lower_mark_eV": -7.8, "upper_mark_eV": -6.8}, "Si 3p": {"electrons_per_atom": 3.6, "centre_eV": -3.98, "lower_mark_eV": -7.8, "upper_mark_eV": -0.7}}, "states_at_the_fermi_level_per_eV_per_atom": 0.25, "mean_states_per_eV_per_atom_in_ranges_from_the_fermi_level": {"−1.5 to 0 eV": 0.33, "−0.3 to 0 eV": 0.29, "0 to 0.3 eV": 0.24, "0 to 1.5 eV": 0.2}, "shares_at_the_fermi_level_percent": {"Cu 3d": 11, "Si 3p": 10, "Zn 3d": 1, "the rest": 79}, "states_at_the_fermi_level_per_eV_per_atom_of_its_element": {"Cu 3d": 0.065, "Zn 3d": 0.006, "Si 3p": 0.36}}, "ground_state": {"method": "r²SCAN", "program": "our DFT code", "energy_above_hull_meV_per_atom": 70, "magnetic_order": "none"}, "notes_on_the_results": {"notes": ["Within 1.5 eV of the Fermi level the density of states, per eV and atom and averaged over about 0.1 eV, is highest (0.38) at the lower end of that range. Within 1.5 eV of the Fermi level it is lowest (0.15) at +1.10 eV.", "The rest of the states lies in shells that aren't named, such as most elements' outer s, or in no orbital, as between the atoms. At the Fermi level it is so large that the named shells are a poor description. Most metals' empty p shells aren't projected on, so their neighbours' counts and shares take in part of that weight."]}, "run_times": {"this_property": ["Our DFT code, r²SCAN single point with density of states (15 atoms, 7×7×7 k-mesh, 12×12×12 k-mesh for the density of states): 66 s on 16 vCPUs (Intel Xeon)."]}}